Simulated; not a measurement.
{"conductor": "CoSi (B20)", "space_group": "P2_13 (198)", "shape": "a free-standing wire along [100]", "atoms_in_the_bare_cut's_repeat": "Co58Si58", "nominal_diameter_nm_at_r²SCAN's_lattice": 1.88, "series": ["The wires of CoSi (B20) along [100]"], "about": "The ballistic conductance counts the channels that are open along the current, with the atoms at rest. It's the most that this perfect periodic structure could pass, with ideal contacts, and isn't a resistivity: a real line conducts far less once it's longer than a mean free path, and roughness can scatter its surface's states most.", "method": "Plane-wave PAW DFT in VASP, in r²SCAN, PBEsol and RPBE, at 450 eV, with the datasets Si and Co, about 11 Å of vacuum and no dipole correction. The structure is r²SCAN's, and in PBEsol and RPBE it's scaled evenly to that method's own bulk volume, without being relaxed again. The self-consistent run, which gives the work function, has a Gaussian smearing of 0.06 eV, and k-points that span 60 Å or more. In its fixed potential we took the bands and their slopes at 18 k-points in r²SCAN. Our own script then continued each level linearly across its cell of that mesh, found the chemical potential at 300 K, and averaged the number of open channels over the electrons' energies. The bulk's values are calculated likewise, along the same direction. The nominal diameter and cross-section are those of a cylinder that holds the conductor's atoms at the bulk's mean volume for an atom. The excess energy is at 0 K, over as much of the bulk crystal as its atoms make. 1 fΩ m² is 10⁻¹⁵ Ω m², and one quantum is 77.5 µS.", "structure_found_by": "Of the round cuts of about this diameter through the crystal, we took the one that breaks the fewest bonds for its girth and keeps near the formula, by a count of bonds and not by DFT. It keeps r²SCAN's bulk lattice along its axis, in the shortest repeat. PBEsol relaxed all its atoms, both as cut and from a shaken start with no symmetry. The shaken one ended no lower, to within 26 meV, so r²SCAN then relaxed the other. Longer repeats and other packings weren't searched, so it needn't be the lowest form, and a real wire might reconstruct or break up. r²SCAN's relaxation has 0.1 eV of smearing, and k-points that span 40 Å or more. With those it also tried a start with parallel moments and one with mixed signs. The cell is 0.898 eV lower with moments, so it was relaxed again with them, and the other methods start from those. Each method's final run also started from larger moments, whose state is taken, with no further relaxation, if it's over 3 meV lower. Another magnetic order may be lower still.", "tests": "Our sums gave free electrons' exact conductance within 1% in one, two and three dimensions, but they can miscount at a node or a small gap, usually upwards, unless the mesh there is very fine. Several metals' bulk conductances are within about 1% of those that a second code, our DFT code, gave by another method, and CoSi's and CuAl2's within 3%. A finer mesh moved most tested bulks' by at most about 1%. In six wires, of Cu, Ru, Mo, NiAl, CoSi and NbAs, a cutoff of 600 eV, 5 Å more vacuum or denser k-points in the self-consistent run moved r²SCAN's conductance by at most 1.3%, its excess energy by 0.2% and its work function by 0.09 eV (2%). Two other settings matter more. ", "lab_check": "The conductance hasn't been checked against measurements. The work functions missed our check, on 24 clean faces of ten elements, in films of 1.5 nm or more, against Derry, Kern and Worth's recommended values (as arXiv:1902.07811 quotes them). On average r²SCAN's were 0.28 eV (5.9%) off, PBEsol's 0.20 eV (4.2%) and RPBE's 0.41 eV (8.7%), mostly too low, where our mark was 5%. Their changes between faces were 38 to 43% off, against a mark of 35%, though about 89% had the right sign.", "doubts": ["Some of these results are doubtful; see the notes after them."], "results": {"r²SCAN": {"ballistic_conductance_along": {"[100]": {"in_quanta_of_2e2_over_h": 4.96, "per_area_of_the_cross_section_per_fOhm_m2": 0.138, "the_bulk's_per_fOhm_m2": 0.0657, "over_the_bulk's": 2.1, "percent_in_the_up_spin": 49, "conductivity_over_the_bulk's_if_all_states_had_one_lifetime": 1.65}}, "density_of_states_at_the_chemical_potential_per_eV_and_atom_of_the_conductor": 0.287, "the_bulk's_density_of_states": 0.141, "work_function_eV": 4.83, "excess_energy_eV_per_atom": 0.303, "excess_energy_per_nominal_surface_J_m2": 2.17, "moments_in_the_atoms'_spheres_muB": {"least": -0.2, "most": 0.86, "sum": 19.86}}, "PBEsol": {"lengths_scaled_by": 1.0007, "ballistic_conductance_along": {"[100]": {"in_quanta_of_2e2_over_h": 5.85, "per_area_of_the_cross_section_per_fOhm_m2": 0.162, "the_bulk's_per_fOhm_m2": 0.0757, "over_the_bulk's": 2.15, "percent_in_the_up_spin": 52, "conductivity_over_the_bulk's_if_all_states_had_one_lifetime": 1.06}}, "density_of_states_at_the_chemical_potential_per_eV_and_atom_of_the_conductor": 0.597, "the_bulk's_density_of_states": 0.159, "work_function_eV": 4.86, "excess_energy_eV_per_atom": 0.34, "excess_energy_per_nominal_surface_J_m2": 2.43, "moments_in_the_atoms'_spheres_muB": {"least": -0.01, "most": 0.31, "sum": 2.76}}, "RPBE": {"lengths_scaled_by": 1.0161, "ballistic_conductance_along": {"[100]": {"in_quanta_of_2e2_over_h": 4.23, "per_area_of_the_cross_section_per_fOhm_m2": 0.114, "the_bulk's_per_fOhm_m2": 0.0754, "over_the_bulk's": 1.51, "percent_in_the_up_spin": 60, "conductivity_over_the_bulk's_if_all_states_had_one_lifetime": 0.683}}, "density_of_states_at_the_chemical_potential_per_eV_and_atom_of_the_conductor": 0.547, "the_bulk's_density_of_states": 0.172, "work_function_eV": 4.68, "excess_energy_eV_per_atom": 0.267, "excess_energy_per_nominal_surface_J_m2": 1.85, "moments_in_the_atoms'_spheres_muB": {"least": -0.03, "most": 0.62, "sum": 8.58}}}, "agreement_on_the_conductance_per_area": {"[100]": {"range_across_methods_as_percent_of_their_mean": 35, "it_is": "above the bulk's in every method"}}, "inside_the_wire": {"about": "In r²SCAN. The shares of the conductance along [100] weigh each state by its projections on the atoms' spheres, which favour d orbitals.", "a_bond_joins_atoms_of_the_ideal_cut_within_A": 2.75, "percent_of_the_bulk's_bonds_lost": 13, "mean_change_in_a_bond's_length_percent": -0.4, "widest_distance_across_between_nuclei_A": 18.6, "percent_of_atoms_that_lost_a_bond": 41, "percent_of_the_conductance_on_those": 55}, "structure_in_r²SCAN": {"repeat_A": [[4.3833, 0.0, 0.0]], "currents'_directions": {"[100]": [1.0, 0.0, 0.0]}, "atoms_A": [["Si", 0.683, 7.859, 13.586], ["Si", 2.874, 7.041, 12.221], ["Co", 2.826, 7.909, 14.446], ["Co", 0.635, 6.991, 11.362], ["Co", 3.745, 9.177, 12.265], ["Co", 1.553, 5.723, 13.543], ["Si", 3.7, 5.684, 14.395], ["Si", 1.509, 9.215, 11.412], ["Co", 1.554, 10.087, 13.54], ["Co", 3.746, 4.813, 12.267], ["Co", 0.633, 6.999, 15.724], ["Co", 2.825, 7.901, 10.084], ["Si", 3.7, 10.034, 14.406], ["Si", 1.509, 4.866, 11.401], ["Si", 1.506, 9.229, 15.774], ["Si", 3.698, 5.671, 10.034], ["Si", 0.686, 7.849, 9.238], ["Si", 2.878, 7.051, 16.57], ["Si", 1.503, 4.864, 15.767], ["Si", 3.695, 10.036, 10.04], ["Si", 2.878, 11.396, 12.216], ["Si", 0.687, 3.504, 13.592], ["Co", 3.744, 9.183, 16.64], ["Co", 1.552, 5.717, 9.167], ["Co", 0.637, 11.373, 11.326], ["Co", 2.829, 3.527, 14.482], ["Co", 1.551, 10.1, 9.186], ["Co", 3.743, 4.8, 16.621], ["Co", 0.615, 11.36, 15.737], ["Co", 2.806, 3.54, 10.071], ["Si", 0.693, 12.204, 13.592], ["Si", 2.885, 2.696, 12.216], ["Co", 2.836, 12.266, 14.447], ["Co", 0.644, 2.634, 11.36], ["Si", 0.694, 7.881, 17.965], ["Si", 2.886, 7.019, 7.842], ["Co", 3.773, 9.16, 7.913], ["Co", 1.582, 5.74, 17.894], ["Si", 2.869, 11.42, 16.624], ["Si", 0.678, 3.48, 9.183], ["Co", 0.655, 2.614, 15.712], ["Co", 2.847, 12.286, 10.095], ["Co", 1.567, 10.094, 17.894], ["Co", 3.759, 4.806, 7.914], ["Co", 2.826, 7.899, 18.774], ["Co", 0.634, 7.001, 7.034], ["Si", 0.695, 12.249, 9.215], ["Si", 2.887, 2.651, 16.593], ["Co", 3.779, 13.507, 12.266], ["Co", 1.587, 1.393, 13.541], ["Si", 3.713, 5.695, 18.772], ["Si", 1.521, 9.205, 7.036], ["Si", 1.536, 13.634, 11.353], ["Si", 3.728, 1.266, 14.454], ["Si", 3.706, 10.047, 18.761], ["Si", 1.514, 4.853, 7.046], ["Si", 2.874, 11.395, 7.833], ["Si", 0.683, 3.505, 17.975], ["Si", 1.501, 13.586, 15.779], ["Si", 3.693, 1.314, 10.028], ["Si", 0.673, 12.302, 18.103], ["Si", 2.865, 2.598, 7.705], ["Co", 1.558, 14.408, 13.509], ["Co", 3.75, 0.492, 12.299], ["Co", 2.815, 3.602, 18.762], ["Co", 0.623, 11.298, 7.045], ["Si", 3.69, 14.396, 14.378], ["Si", 1.498, 0.504, 11.43], ["Co", 3.746, 13.502, 16.597], ["Co", 1.555, 1.398, 9.21], ["Co", 0.697, 6.979, 20.046], ["Co", 2.888, 7.921, 5.762], ["Si", 1.544, 9.146, 20.366], ["Si", 3.736, 5.754, 5.441], ["Si", 3.723, 14.59, 9.89], ["Si", 1.531, 0.31, 15.918], ["Co", 2.824, 12.301, 18.816], ["Co", 0.632, 2.599, 6.991], ["Si", 1.546, 4.857, 20.338], ["Si", 3.737, 10.043, 5.469], ["Co", 3.791, 13.48, 7.887], ["Co", 1.599, 1.42, 17.92], ["Co", 1.578, 14.385, 9.167], ["Co", 3.77, 0.515, 16.641], ["Si", 0.726, 7.941, 4.874], ["Si", 2.918, 6.959, 20.934], ["Co", 0.661, 11.236, 20.106], ["Co", 2.852, 3.664, 5.701], ["Co", 3.743, 9.09, 20.876], ["Co", 1.552, 5.81, 4.931], ["Si", 2.842, 15.855, 12.124], ["Si", 0.651, -0.955, 13.684], ["Co", 0.624, 15.675, 11.429], ["Co", 2.816, -0.775, 14.379], ["Si", 3.758, 1.313, 18.789], ["Si", 1.566, 13.587, 7.019], ["Co", 1.549, 10.087, 4.915], ["Co", 3.74, 4.813, 20.893], ["Co", 1.533, 14.435, 17.861], ["Co", 3.724, 0.465, 7.946], ["Co", 0.648, 2.695, 20.067], ["Co", 2.84, 12.205, 5.741], ["Co", 0.562, 15.673, 15.692], ["Co", 2.753, -0.773, 10.116], ["Si", 2.841, 11.208, 20.836], ["Si", 0.65, 3.692, 4.972], ["Si", 3.704, 14.474, 18.682], ["Si", 1.512, 0.426, 7.126], ["Si", 2.792, 15.786, 16.563], ["Si", 0.601, -0.886, 9.244], ["Si", 0.586, 16.571, 13.588], ["Si", 2.778, -1.671, 12.22], ["Co", 2.777, 16.501, 14.399], ["Co", 0.585, -1.601, 11.408], ["Si", 0.655, 12.235, 4.951], ["Si", 2.846, 2.665, 20.856]], "their_moments_muB": [0.0, 0.0, -0.06, -0.06, -0.07, -0.07, -0.01, -0.01, -0.12, -0.12, -0.18, -0.18, 0.0, 0.0, -0.01, -0.01, 0.0, 0.0, 0.0, 0.0, -0.02, -0.02, 0.1, 0.1, 0.3, 0.3, 0.34, 0.34, 0.15, 0.15, 0.0, 0.0, 0.31, 0.31, -0.01, -0.01, 0.41, 0.41, -0.01, -0.01, 0.52, 0.52, 0.2, 0.2, 0.39, 0.39, -0.02, -0.02, 0.63, 0.63, -0.02, -0.02, -0.01, -0.01, -0.01, -0.01, -0.01, -0.01, -0.01, -0.01, -0.01, -0.01, 0.55, 0.55, 0.38, 0.38, -0.02, -0.02, 0.28, 0.28, 0.17, 0.17, -0.01, -0.01, -0.04, -0.04, 0.09, 0.1, -0.01, -0.01, 0.57, 0.57, 0.68, 0.68, -0.03, -0.03, 0.56, 0.56, 0.6, 0.6, -0.01, -0.01, 0.85, 0.85, -0.03, -0.03, 0.78, 0.78, 0.55, 0.55, 0.17, 0.17, 0.63, 0.63, -0.03, -0.03, -0.02, -0.02, -0.04, -0.04, -0.05, -0.05, 0.65, 0.65, -0.02, -0.02]}, "notes_on_the_results": {"doubts": ["It has moments in r²SCAN, unlike the bulk in these runs. r²SCAN tends to overestimate a metal's moments, so they may be too large or spurious.", "The methods differ by over half on the largest moment, which is part of their spread."]}, "run_times": ["r²SCAN relaxation of a bulk crystal, in VASP, 2 runs (8 atoms): 38 to 70 s each on 16 vCPUs (AMD EPYC).", "r²SCAN bands of a bulk crystal, in VASP (8 atoms): 986 s on 32 vCPUs (Intel Xeon).", "PBEsol relaxation of a bulk crystal, in VASP, 2 runs (8 atoms): 15 to 37 s each on 16 vCPUs (AMD EPYC).", "PBEsol bands of a bulk crystal, in VASP (8 atoms): 560 s on 32 vCPUs (AMD EPYC).", "RPBE relaxation of a bulk crystal, in VASP, 2 runs (8 atoms): 25 to 71 s each on 16 vCPUs (AMD EPYC).", "RPBE bands of a bulk crystal, in VASP (8 atoms): 476 s on 32 vCPUs (Intel Xeon).", "PBEsol relaxation of a wire, in VASP, 2 runs (116 atoms): 13,610 to 14,253 s each on 32 vCPUs (AMD EPYC).", "r²SCAN relaxation of a wire, in VASP, 2 runs (116 atoms): 11,374 to 18,818 s each on 32 vCPUs (Intel Xeon).", "r²SCAN single point of a wire, in VASP, 3 runs (116 atoms): 20,985 to 33,616 s each on 32 vCPUs (Intel Xeon).", "r²SCAN relaxation of a wire, in VASP, which ended unfinished (116 atoms): 39,079 s on 32 vCPUs (AMD EPYC).", "r²SCAN bands of a wire, in VASP (116 atoms): 40,818 s on 32 vCPUs (Intel Xeon).", "r²SCAN single point of a bulk crystal, in VASP (8 atoms): 192 s on 16 vCPUs (Intel Xeon).", "PBEsol bands of a wire, in VASP (116 atoms): 24,230 s on 32 vCPUs (Intel Xeon).", "PBEsol single point of a wire, in VASP (116 atoms): 14,340 s on 32 vCPUs (Intel Xeon).", "PBEsol single point of a bulk crystal, in VASP (8 atoms): 64 s on 16 vCPUs (AMD EPYC).", "RPBE bands of a wire, in VASP (116 atoms): 26,527 s on 32 vCPUs (Intel Xeon).", "RPBE single point of a wire, in VASP (116 atoms): 16,966 s on 32 vCPUs (Intel Xeon).", "RPBE single point of a bulk crystal, in VASP (8 atoms): 96 s on 16 vCPUs (AMD EPYC)."]}